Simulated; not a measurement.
{"title": "the first reaction of FNO near the Si–Si back bond of (*Si)₂(*SiCl)SiCl, on Si(100)-(2×1), with one Cl on each dimer atom", "sort": "an etchant's first reaction at a bond", "process": "chemical etching, by neutral molecules or atoms in a vacuum, with no ions, light or solvent", "equation": "the surface + FNO(g) → F (held as an anion, with a Bader charge of -0.6, near the surface but with no covalent bond to it) + NO (near the surface, with no covalent bond to it), with none of the surface's bonds parted, where the NO is held as a cation, with a Bader charge of +0.5", "notation": "A star marks an atom that is bound to the rest of the solid, a dot a dangling bond, and (g) one molecule or atom in the gas.", "surface": "Si(100)-(2×1), with one Cl on each dimer atom.", "molecules": ["FNO, nitrosyl fluoride"], "method": {"slab": "The slab was cut from the bulk crystal, with 7 atomic layers and an H-capped back. The lowest 2 layers and their H are held. For this record DFT relaxed all but the 32 held atoms of the slab's 80 (Si₅₆H₁₆Cl₈), in a periodic cell of 10.87 by 10.87 Å at 90° (1.18 nm²) that is 27.5 Å high. The cell's sides and the held atoms' places were set beforehand, with our DFT code, another plane-wave PAW code.", "dft": "Plane-wave PAW DFT in VASP 6.6.1, with a cutoff of 500 eV, a 2×2 mesh of k-points shifted from Γ by 0.5 and 0.5 of a step, Gaussian smearing of 0.01 eV and a dipole correction. Each gas is one molecule in a box, at the same cutoff. The PAW datasets are VASP's Cl_h, F_GW_new, H_GW, N_GW_new, O_GW_new and Si, whose projectors are applied in real space on slabs. Structures were converged on r²SCAN+rVV10's own forces, to 0.03 eV/Å unless a doubt says otherwise, by our optimiser, in which a learned potential only chooses the next point. Each energy is then a single point from a fresh start, with its total moment held at a whole number. Where a closed shell on a slab had orbitals that polarise easily, or a narrow gap, a start with opposed moments was tried too, and a triplet if that won, if the gap was narrow or, in r²SCAN+rVV10, if one atom had filled and empty levels close together. A molecule with a small gap was tried at other total moments. Other methods began from r²SCAN+rVV10's moments, and on a slab kept an open shell's total. The lowest state is given, and that search can miss a lower one. The values in HSE06-D3(BJ), rev-vdW-DF2 and RPBE are such single points on r²SCAN+rVV10's structures, and not those methods' own minima or saddles. RPBE has no dispersion term, so can put a state that dispersion binds, as it does a large adsorbed molecule, far too high. Short launches in RPBE start each run, seed its spins, and print the charges of r²SCAN+rVV10's orbitals, which they then hold still. Their energies and forces, of which VASP can warn, aren't used. HSE06's exact exchange is on VASP's coarser grid (PRECFOCK = Fast), which by an estimate puts about 1% of such cases off by 0.02 to 0.05 eV, or over 10% of a small value.", "search": "Paths were searched with the potential PET-MAD (PET-MAD-S 1.6, learned from r²SCAN without spin), with D3(BJ) added. From 5 choices of reacting atoms it relaxed 106 poses with the bonds half made, tried to climb from 16 of them to saddles, and drove the bonds from 10 other starts, and found 13 paths, repeats included. The choices were of these sorts: end on; side on. 6 of the lowest paths were then tried in DFT. The record gives one that runs downhill from the gas if there is one, and otherwise the lowest, preferring those without side reactions. Each saddle has a negative curvature in DFT, and was followed down on both sides. A lower path, or another reaction altogether, may exist. Any barrier between the gas and the path's start wasn't searched for in DFT. Beside those counts, a second search from 32 new starts, with another learned potential, offered DFT two further paths. Paths that begin after some other reaction were refused.", "clusters": "A value “on a cluster” is the slab's in HSE06-D3(BJ), plus the named method's less HSE06-D3(BJ)'s on H9ClFNOSi4, which is cut from each structure around the reacting atoms, with H on its 9 cut bonds. A gas is its own cluster. Those runs are PySCF's, all-electron and scalar-relativistic (X2C), with density fitting and no counterpoise correction. The functionals are in x2c-TZVPPall with added diffuse functions, and the VV10 and rVV10 terms are evaluated on densities that were converged without them. CCSD(T) is on restricted Hartree–Fock orbitals in x2c-TZVPPall, with a frozen core, and without the empty natural orbitals that MP2 and HSE06 hardly fill. MP2 adds those orbitals and the step to x2c-QZVPPall with diffuse functions, without extrapolating. Whatever the cluster leaves out, such as most of a molecule's binding by dispersion, stays the hybrid's. As a test of the cut, the change from r²SCAN+rVV10 to HSE06-D3(BJ) in the reaction energy differs by 0.09 eV between cluster and slab, or 36% of that value. In six steps of deposition, ωB97M-V's values on a cluster lay a mean 0.07 eV (6%) from its values on the whole slab in our DFT code, mostly binding more, and 0.19 eV (25%) for one adsorption.", "zero_point_terms": "They are harmonic, from the vibrations of 8 atoms at and around the reacting bonds, with all the others held. DFT's are from central differences of 0.03 Å, which soften the turning of an X–H, so that a free H₂'s or HF's reads up to about 200i cm⁻¹. "}, "known_errors": ["Where 17 saddles from the same search were set against experiments, mostly for small molecules on silicon and metals, r²SCAN+rVV10's energy from the gas was off by 0.38 eV on average (70% of their mean size), and too low in 16. Against seven measured activation energies of eliminations from silanes, halodisilanes and germanes in the gas, r²SCAN+rVV10 with zero-point terms was off by 0.18 eV on average (8%), and missed our mark on the changes between like reactions (0.28 eV off, or about 100% of their mean size). On those molecules ωB97M-V (7%) and CCSD(T) (5%) met our marks. The highest step of one atom's removal didn't predict the measured activation energies of eight whole etches of Si and SiO₂, and missed our mark. Three of those, all by halogens or their atoms, had a stage for which no path to a stable product was found, and the other five were off by 0.8 eV on average (about 80%). These checks, and any counts of repeated searches, are from calculations in our DFT code, another code. The quickest 26 of 28 steps that were searched afresh in both codes had the same sort of outcome, though in one a search found only a part of the path. Their r²SCAN+rVV10 barriers and other energies differed by a mean 0.018 eV (under 2%), and by at most 0.05 eV but for two reaction energies (0.13 and 0.28 eV), whose searches probably found different products. The other 2 weren't compared.", "In a random 44 steps with a whole barrier, a harder search from another seed moved that by a mean 0.04 eV (3%), and lowered no highest saddle by over 0.05 eV, but in two it found only a barrier 0.3 or 0.5 eV (5 or 48%) higher. Of eight with a partial or stray path, it lowered one by 1.05 eV (75% of those barriers' mean). Of 11 with no barrier, it gave a saddle in one. ", "Energies are electronic ones, extrapolated to no smearing, with no zero-point, thermal or entropy terms and no spin–orbit coupling. They hold for this slab and coverage, and the slab's size wasn't varied for this case.", "Only this bond was searched, so the etchant may react more easily at another. "], "doubts": ["Some of these results are doubtful; see the notes after them."], "reacting_bonds": {"mechanism_searched": "A search for the cleavage of just this bond found no path from the whole etchant and surface. So this one asked only for one N–F bond's parting beside it, and the equation tells what followed.", "how_the_search_began": "end on", "bonds_to_break": ["F81–N82"], "pairs_that_the_search_drew_together": ["Si49–F81"]}, "outcome": "One saddle was found on the path.", "values": [{"quantity": "barrier", "definition": "The energy of the saddle less that of the path's start. That minimum lies above the reactants apart in HSE06-D3(BJ), so there the rise from the gas is larger.", "eV": {"r²SCAN+rVV10": 0.04, "CCSD(T) on a cluster": 0.03, "HSE06-D3(BJ)": 0.02, "rev-vdW-DF2": 0.04, "RPBE": 0.01, "ωB97M-V on a cluster": 0.03}, "agreement": "The slab's 3 methods with dispersion span 0.02 eV.", "zero_point_term_to_add_eV": {"r²SCAN+rVV10": -0.01}}, {"quantity": "saddle's energy from the gas", "definition": "The energy of the saddle less that of the reactants apart. It's negative where the saddle lies below the gas's level.", "eV": {"r²SCAN+rVV10": -0.18, "CCSD(T) on a cluster": -0.02, "HSE06-D3(BJ)": 0.07, "rev-vdW-DF2": -0.13, "RPBE": 0.61, "ωB97M-V on a cluster": 0.0}, "agreement": "The slab's 3 methods with dispersion disagree on the sign, and span 0.25 eV, or 139% of r²SCAN+rVV10's value. RPBE, without dispersion, has the opposite sign to r²SCAN+rVV10.", "zero_point_term_to_add_eV": {"r²SCAN+rVV10": 0.02}}, {"quantity": "reverse barrier", "definition": "The energy of the saddle less that of the path's end.", "eV": {"r²SCAN+rVV10": 0.08, "CCSD(T) on a cluster": 0.01, "HSE06-D3(BJ)": 0.03, "rev-vdW-DF2": 0.1, "RPBE": 0.05, "ωB97M-V on a cluster": 0.02}, "agreement": "The slab's 3 methods with dispersion span 0.07 eV.", "zero_point_term_to_add_eV": {"r²SCAN+rVV10": -0.01}}, {"quantity": "largest rise", "definition": "Each method's own largest rise from one state to a later one, between the reactants and the products, among the states that it calculated. In r²SCAN+rVV10 it's from the path's start to the saddle.", "eV": {"r²SCAN+rVV10": 0.04, "CCSD(T) on a cluster": 0.03, "HSE06-D3(BJ)": 0.07, "rev-vdW-DF2": 0.04, "RPBE": 0.61, "ωB97M-V on a cluster": 0.03}, "agreement": "The slab's 3 methods with dispersion span 0.03 eV.", "zero_point_term_to_add_eV": {"r²SCAN+rVV10": -0.01}}, {"quantity": "adsorption energy", "definition": "The energy of the path's start less that of the reactants apart. It's negative where the gas binds, before it reacts. Only places near the reacting sites were searched.", "eV": {"r²SCAN+rVV10": -0.21, "CCSD(T) on a cluster": -0.04, "HSE06-D3(BJ)": 0.05, "rev-vdW-DF2": -0.17, "RPBE": 0.6, "ωB97M-V on a cluster": -0.03}, "agreement": "The slab's 3 methods with dispersion disagree on the sign, and span 0.26 eV, or 124% of r²SCAN+rVV10's value. RPBE, without dispersion, has the opposite sign to r²SCAN+rVV10.", "zero_point_term_to_add_eV": {"r²SCAN+rVV10": 0.03}}, {"quantity": "reaction energy", "definition": "The energy of the path's end less that of the reactants apart. It's negative where the step releases energy. The product is the minimum in which this path ends, and may not be the lowest.", "eV": {"r²SCAN+rVV10": -0.26, "CCSD(T) on a cluster": -0.03, "HSE06-D3(BJ)": 0.04, "rev-vdW-DF2": -0.23, "RPBE": 0.56, "ωB97M-V on a cluster": -0.02}, "agreement": "The slab's 3 methods with dispersion disagree on the sign, and span 0.30 eV, or 115% of r²SCAN+rVV10's value. RPBE, without dispersion, has the opposite sign to r²SCAN+rVV10.", "zero_point_term_to_add_eV": {"r²SCAN+rVV10": 0.02}}], "rate_constants": {"about": "log₁₀ of rates in s⁻¹ over one saddle at one site, by harmonic transition-state theory. Each takes its method's energies, and r²SCAN+rVV10's quantum vibrations of the atoms that the zero-point terms cover, with those under 50 cm⁻¹ raised to that. The spread is that of the methods with dispersion. It isn't the whole error, since tunnelling, other paths, anharmonic motion and the other atoms' entropy are left out. None is given where a barrier is too low for the theory, or from a molecule that the method binds by under 3kT. They haven't been checked against measurements, and aren't rates of growth or etching.", "tables": [{"of": "From the gas over the saddle. It's for a free site and an ideal gas at 1 Torr, and holds while adsorbed molecules mostly desorb again. None is given where they would mostly fill the site.", "rates": [{"celsius": 25, "log10_per_second": {"r²SCAN+rVV10": 3.7, "CCSD(T) on a cluster": 1.0, "HSE06-D3(BJ)": -0.5, "rev-vdW-DF2": 2.8, "RPBE": -9.6, "ωB97M-V on a cluster": 0.7}, "spread_in_decades": 4.2}, {"celsius": 250, "log10_per_second": {"r²SCAN+rVV10": 2.8, "CCSD(T) on a cluster": 1.3, "HSE06-D3(BJ)": 0.5, "rev-vdW-DF2": 2.4, "RPBE": -4.7, "ωB97M-V on a cluster": 1.2}, "spread_in_decades": 2.3}, {"celsius": 600, "log10_per_second": {"r²SCAN+rVV10": 2.6, "CCSD(T) on a cluster": 1.7, "HSE06-D3(BJ)": 1.2, "rev-vdW-DF2": 2.3, "RPBE": -1.9, "ωB97M-V on a cluster": 1.6}, "spread_in_decades": 1.4}]}, {"of": "From the path's start over the saddle. The molecule can desorb instead, so this doesn't rank gases by how readily they react.", "rates": [{"celsius": 25, "log10_per_second": {"r²SCAN+rVV10": null, "CCSD(T) on a cluster": null, "HSE06-D3(BJ)": null, "rev-vdW-DF2": 11.9, "RPBE": null, "ωB97M-V on a cluster": null}}]}, {"of": "Backwards from the path's end over the saddle.", "rates": [{"celsius": 25, "log10_per_second": {"r²SCAN+rVV10": 11.2, "CCSD(T) on a cluster": null, "HSE06-D3(BJ)": null, "rev-vdW-DF2": 10.7, "RPBE": 11.7, "ωB97M-V on a cluster": null}}, {"celsius": 250, "log10_per_second": {"r²SCAN+rVV10": 11.7, "CCSD(T) on a cluster": null, "HSE06-D3(BJ)": null, "rev-vdW-DF2": 11.5, "RPBE": 12.0, "ωB97M-V on a cluster": null}}, {"celsius": 600, "log10_per_second": {"r²SCAN+rVV10": 12.0, "CCSD(T) on a cluster": null, "HSE06-D3(BJ)": null, "rev-vdW-DF2": 11.9, "RPBE": 12.2, "ωB97M-V on a cluster": null}}]}]}, "states": {"about": "All of these are r²SCAN+rVV10's, unless a key names another method. An atom's number is its place in the cell, and a bonded neighbour is any atom within about 1.3 times the sum of the covalent radii, which at a saddle can be a mere contact. Energies count from the surface before the step, with any arriving gas far away. An imaginary wavenumber is from DFT's curvature along a direction that the optimiser's model gave, so its size is roughly a lower limit. Stiff vibrations are the harmonic ones above 1300 cm⁻¹, of the atoms around the reacting bonds alone. A slab's gap and edges are those of the whole thin slab at its k-points, surface states and underside included, so they aren't the material's own. Those points omit Γ, so they can overstate even the slab's gap, and serve only to compare states. Where a molecule has no bound empty level, its LUMO is a state of its box. The dipole is the whole cell's, and is positive where its positive end is on top. Bader's charges are left out where their basins were doubtful, and on a slab with covalent bonds between like atoms, where their signs can mislead. Hirshfeld's are on another scale, and are usually several times smaller. ", "in_order": [{"state": "the surface before the step", "is": "a minimum", "bonded_neighbours_Å": {"Si49": "Cl73 2.06, Si41 2.35, Si48 2.35, Si52 2.42"}, "hirshfeld_charges_e": {"Si49": 0.1}, "gap_eV": {"r²SCAN+rVV10": 1.51, "HSE06-D3(BJ)": 1.95}, "band_edges_from_the_vacuum_eV": {"r²SCAN+rVV10": {"highest_filled": -6.21, "lowest_empty": -4.71}, "HSE06-D3(BJ)": {"highest_filled": -6.55, "lowest_empty": -4.6}}, "dipole_e_Å": -0.65}, {"state": "the arriving gas", "is": "a molecule of NOF", "lengths_Å": {"F81–N82": 1.54}, "stiff_vibrations_per_cm": [1976], "bonded_neighbours_Å": {"F81": "N82 1.54", "N82": "O83 1.13, F81 1.54"}, "hirshfeld_charges_e": {"F81": -0.21, "N82": 0.19}, "homo_lumo_gap_eV": {"r²SCAN+rVV10": 4.02, "HSE06-D3(BJ)": 5.59}}, {"state": "the path's start", "is": "a minimum", "energy_eV": -0.21, "lengths_Å": {"F81–N82": 1.73, "Si49–F81": 2.74}, "stiff_vibrations_per_cm": [2075], "bonded_neighbours_Å": {"Si49": "Cl73 2.07, Si48 2.35, Si41 2.36, Si52 2.43", "F81": "N82 1.73", "N82": "O83 1.11, F81 1.73"}, "hirshfeld_charges_e": {"Si49": 0.1, "F81": -0.19, "N82": 0.23}, "gap_eV": {"r²SCAN+rVV10": 0.38, "HSE06-D3(BJ)": 1.17}, "dipole_e_Å": -0.18}, {"state": "the saddle", "is": "a saddle", "energy_eV": -0.18, "lengths_Å": {"F81–N82": 1.71, "Si49–F81": 2.76}, "stiff_vibrations_per_cm": [2081], "bonded_neighbours_Å": {"Si49": "Cl73 2.07, Si48 2.36, Si41 2.37, Si52 2.43", "F81": "N82 1.71", "N82": "O83 1.11, F81 1.71"}, "hirshfeld_charges_e": {"Si49": 0.1, "F81": -0.19, "N82": 0.23}, "gap_eV": {"r²SCAN+rVV10": 0.31, "HSE06-D3(BJ)": 1.14}, "dipole_e_Å": -0.18}, {"state": "the path's end", "is": "a minimum", "energy_eV": -0.26, "lengths_Å": {"F81–N82": 1.76, "Si49–F81": 2.69}, "stiff_vibrations_per_cm": [2067], "bonded_neighbours_Å": {"Si49": "Cl73 2.07, Si48 2.36, Si41 2.36, Si52 2.42", "F81": "none", "N82": "O83 1.11"}, "hirshfeld_charges_e": {"Si49": 0.1, "F81": -0.2, "N82": 0.22}, "gap_eV": {"r²SCAN+rVV10": 0.51, "HSE06-D3(BJ)": 1.16}, "dipole_e_Å": -0.2}]}, "structures": {"about": "Positions in Å of the reacting groups and the atoms that hold them, with the vacuum along +z. The minima and saddles are r²SCAN+rVV10's. The slab is periodic in its plane, so two bonded atoms may be printed a cell apart.", "the path's start": "Si41 4.14 6.73 13.77; Si48 1.42 4.01 13.70; Si49 3.20 4.91 14.96; Si52 4.91 3.20 14.96; Cl73 2.43 5.40 16.82; F81 5.42 5.43 16.48; N82 5.68 5.71 18.16; O83 5.00 5.04 18.75", "the saddle": "Si41 4.14 6.72 13.77; Si48 1.43 4.01 13.71; Si49 3.20 4.91 14.97; Si52 4.92 3.18 14.94; Cl73 2.44 5.40 16.83; F81 5.41 5.40 16.55; N82 5.45 5.66 18.24; O83 5.42 4.69 18.78", "the path's end": "Si41 4.14 6.73 13.78; Si48 1.42 4.01 13.70; Si49 3.20 4.91 14.95; Si52 4.92 3.20 14.95; Cl73 2.43 5.33 16.83; F81 5.40 5.47 16.39; N82 5.09 5.79 18.10; O83 5.76 5.14 18.71"}, "notes_on_the_results": {"doubts": ["Another proposed path, which might be lower, came to nothing in DFT. The etchant had already reacted where the path began.", "At the saddle none of the step's own bonds is clearly forming or breaking: each is either well beyond a bond's length or little changed by the unstable mode, in which N82 moves most. So it's either a very loose saddle or that of another motion on the way, such as a group's turning. Values that rest on it are this path's, and a better path may lie lower."]}, "run_times": ["search for the step's paths with the learned potential PET-MAD and D3(BJ), 2 runs (83 atoms): 1,576 to 4,818 s each on 16 vCPUs (AMD EPYC).", "starts for a second search with the learned potential PET-MAD and D3(BJ), 2 runs (83 atoms): 144 to 208 s each on 8 vCPUs (AMD EPYC).", "searches for saddles and their ends with a learned potential, and not DFT, 2 runs (83 atoms): 103 to 179 s each on one shared H100.", "search for the lowest product with the learned potential PET-MAD and D3(BJ) (83 atoms): 292 s on 16 vCPUs (AMD EPYC).", "single points on a second search's paths with the learned potential PET-MAD and D3(BJ) (83 atoms): 48 s on 4 vCPUs (AMD EPYC).", "single points of a molecule or a capped cluster in HSE06-D3(BJ), ωB97M-V, r²SCAN+rVV10, in a triple-zeta basis, in PySCF, 5 runs (3 to 17 atoms): 19 to 176 s each on 8 vCPUs (AMD EPYC).", "CCSD(T) of a molecule or a capped cluster in a triple-zeta basis, with MP2 in a quadruple-zeta one, in PySCF, 2 runs (3 to 14 atoms): 12 to 149 s each on 8 vCPUs (AMD EPYC).", "CCSD(T) of a molecule or a capped cluster in a triple-zeta basis, with MP2 in a quadruple-zeta one, in PySCF, 3 runs (17 atoms): 524 to 647 s each on 16 vCPUs (AMD EPYC, Intel Xeon).", "search for open lines to the bond with the learned potential PET-MAD and D3(BJ) (83 atoms): 512 s on 16 vCPUs (AMD EPYC).", "search for an intact product with the learned potential PET-MAD and D3(BJ) (83 atoms): 396 s on 16 vCPUs (AMD EPYC)."]}